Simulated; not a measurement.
{"formula": "Hf2Ti4Sn3C3", "space_group": "C2/c", "property": "plasma frequency and Fermi velocity", "method": {"name": "r²SCAN", "program": "The DFT code and BoltzTraP2 26.3.1", "known_error": "In our tests on 28 metals, its plasma frequencies missed the measured ones by 13% in the median and were mostly too high, most of all in the magnets Fe and FeSn, at 1.7 and 2.6 times the measured."}, "notes": ["The sums over the Fermi surface are at 300 K, without spin–orbit coupling. The plasma frequency is Drude's, unscreened. All electrons are taken to have one mean free path λ, which isn't calculated. Correlations that make electrons heavier are left out."], "caution": "Some of these results are doubtful; see the notes after them.", "structure": {"cell": {"a": 9.686, "b": 5.588, "c": 14.318, "beta": 103.08}, "sites": [["Hf", "8f", 0.0537, 0.0832, 0.9125], ["Ti", "8f", 0.1101, 0.4165, 0.0795], ["Ti", "8f", 0.2234, 0.4168, 0.4205], ["Sn", "4e", 0, 0.5629, 0.25], ["Sn", "8f", 0.1769, 0.0932, 0.2503], ["C", "4c", 0.25, 0.25, 0], ["C", "8f", 0.0849, 0.2546, 0.5]], "relaxed_in": "r²SCAN", "starting_structure": "a calculated one from the Open Quantum Materials Database"}, "values": {"plasma_frequency_eV": 3.78, "rms_fermi_velocity_1e5_m_per_s": 4.68, "resistivity_times_mean_free_path_1e-16_ohm_m2": 17.2, "lowest_plasma_frequency_eV": 2.92, "highest_plasma_frequency_eV": 4.14, "resistivity_times_mean_free_path_along_best_axis_1e-16_ohm_m2": 14.1, "resistivity_times_mean_free_path_along_worst_axis_1e-16_ohm_m2": 29.0}, "ground_state": {"method": "r²SCAN", "program": "dft", "energy_above_hull_meV_per_atom": 13, "magnetic_order": "none"}, "notes_on_the_results": {"notes": ["The plasma frequency is 4.14 eV along a, 4.14 along b and 2.92 normal to the ab plane, with a root mean square of 3.78. On their own k-mesh, these sums have 0.39 states per eV and atom at the Fermi level.", "The resistivity times λ is 14.1 × 10⁻¹⁶ Ω m² along a, 14.4 along b and 29.0 normal to the ab plane, with a harmonic mean of 17.2.", "These figures aren't quite converged: between the two densest k-meshes that were used, the lowest, the middle and the highest plasma frequency differ by 0.05, 0.16 and 0.13 eV, and their root mean square by 3%.", "A check of the slopes at some points suggests that the interpolation makes the plasma frequency about 4% too low."]}, "run_times": {"this_property": ["r²SCAN single point with band energies, 24 runs (24 atoms, 120 k-points): from 36 s (bands at 61 k-points) to 5.7 min (bands at 943 k-points) on 16 vCPUs, summing to 70 min.", "BoltzTraP2, band interpolation and Boltzmann transport, 4 runs (24 atoms, 10 bands): from 4 s (61 irreducible k-points) to 10 s (1,116 irreducible k-points) on 4 vCPUs (AMD EPYC), summing to 25 s.", "BoltzTraP2, band interpolation and Boltzmann transport, 2 runs (24 atoms, 10 bands): 30 s (3,383 irreducible k-points) and 4.0 min (9,434 irreducible k-points) on 32 vCPUs (AMD EPYC).", "Together these used 21 vCPU-hours."]}}